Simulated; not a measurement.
{"formula": "La2Pt6Sn", "space_group": "C2/m", "property": "plasma frequency and Fermi velocity", "method": {"name": "r²SCAN", "program": "The DFT code and BoltzTraP2 26.3.1", "known_error": "In our tests on 28 metals, its plasma frequencies missed the measured ones by 13% in the median and were mostly too high, most of all in the magnets Fe and FeSn, at 1.7 and 2.6 times the measured."}, "notes": ["BoltzTraP2 interpolated the bands from 826 irreducible k-points. The sums over the Fermi surface are at 300 K, without spin–orbit coupling. The plasma frequency is Drude's, unscreened. All electrons are taken to have one mean free path λ, which isn't calculated. Correlations that make electrons heavier are left out."], "structure": {"cell": {"a": 9.945, "b": 5.764, "c": 6.483, "beta": 103.48}, "sites": [["La", "4i", 0.3608, 0, 0.1649], ["Pt", "4i", 0.1195, 0, 0.6781], ["Pt", "8j", 0.14, 0.2604, 0.3194], ["Sn", "2a", 0, 0, 0]], "relaxed_in": "r²SCAN", "starting_structure": "a calculated one from the Alexandria database"}, "values": {"plasma_frequency_eV": 3.11, "rms_fermi_velocity_1e5_m_per_s": 4.26, "resistivity_times_mean_free_path_1e-16_ohm_m2": 23.8, "lowest_plasma_frequency_eV": 2.86, "highest_plasma_frequency_eV": 3.43, "resistivity_times_mean_free_path_along_best_axis_1e-16_ohm_m2": 19.1, "resistivity_times_mean_free_path_along_worst_axis_1e-16_ohm_m2": 28.0}, "ground_state": {"method": "r²SCAN", "program": "dft", "energy_above_hull_meV_per_atom": 34, "magnetic_order": "none"}, "notes_on_the_results": {"notes": ["The plasma frequency is 3.43 eV at 4° from [101], 3.03 along b and 2.86 at 21° from [10−1], with a root mean square of 3.11. On their own k-mesh, these sums have 0.41 states per eV and atom at the Fermi level.", "The resistivity times λ is 19.1 × 10⁻¹⁶ Ω m² at 12° from [101], 26.4 along b and 28.0 at 13° from [10−1], with a harmonic mean of 23.8."]}, "run_times": {"this_property": ["r²SCAN single point with band energies, 5 runs (9 atoms, 245 k-points): from 13 s (bands at 114 k-points) to 27 s (bands at 826 k-points) on 16 vCPUs (AMD EPYC), summing to 91 s.", "BoltzTraP2, band interpolation and Boltzmann transport, 3 runs (9 atoms, 6 bands): from 3 s (114 irreducible k-points) to 6 s (826 irreducible k-points) on 4 vCPUs (AMD EPYC), summing to 13 s.", "Together these used 25 vCPU-minutes."]}}